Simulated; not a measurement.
{"formula": "Zr6TiIn5", "space_group": "P2/m", "property": "Bader charges", "method": {"name": "r²SCAN, with Bader's analysis of the density", "program": "our DFT code", "known_error": "In our tests on over 100 crystals, our DFT code's and VASP's mean charges of an element differed by 0.01 e in the median, and by about 0.3 e at most, in perchlorates, where our DFT code's match a calculation with all the electrons."}, "notes": ["Sites are numbered by element in the order of the structure's list, and are given only where an element's atoms differ by 0.05 e or more.", "A Bader charge is not an oxidation state: in a salt it's usually smaller, and in an alloy it also counts how the atoms share the space.", "Our own script averages the atoms' charges, and gives any maximum of the density on a bond between two like atoms of a non-metal or metalloid to those atoms.", "Electrons between the atoms, as in an electride, count as an atom's unless the density has a maximum there.", "The remaining notes are on the crystal's structure and ground state.", "r²SCAN can give a metal moments that are too large, or that the real one lacks, and can choose the wrong order."], "structure": {"cell": {"a": 5.365, "b": 6.33, "c": 7.714, "beta": 92.72}, "sites": [["Zr", "2i", 0, 0.2456, 0], ["Zr", "4o", 0.3409, 0.2478, 0.6698], ["Ti", "1d", 0.5, 0, 0], ["In", "1e", 0.5, 0.5, 0], ["In", "2m", 0.1699, 0, 0.328], ["In", "2n", 0.1617, 0.5, 0.3366]], "relaxed_in": "r²SCAN", "starting_structure": "a calculated one from the Alexandria database"}, "values": {"mean_charges_e": {"Zr": 0.77, "Ti": 0.49, "In": -1.02}, "charges_of_unlike_sites_e": {"Zr1": 0.73, "Zr2": 0.79, "In1": -1.18, "In2": -1.04, "In3": -0.93}, "mean_basin_volumes_Å3": {"Zr": 19.0, "Ti": 16.4, "In": 26.2}}, "ground_state": {"method": "r²SCAN", "program": "our DFT code", "energy_above_hull_meV_per_atom": 17, "magnetic_order": "antiferromagnetic"}, "run_times": {"this_property": ["Our DFT code, r²SCAN single point with Bader charges (24 atoms, 192 k-points, spin-polarised): 1.9 min on 16 vCPUs (AMD EPYC)."]}}